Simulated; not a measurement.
{"formula": "NdB3O6", "space_group": "C2/c", "property": "relaxed structure and formation energy", "method": {"name": "r²SCAN", "program": "our DFT code", "known_error": "On compounds of trivalent lanthanides with 4f in the core in our tests, it missed measured volumes by 1.5% and five formation enthalpies by 0.1 eV per atom on average. Its competing phases and elements may have used one too. Put on one zero, their energies agreed within 0.13 meV per atom in nine of ten, but about one magnetic run in fifty ended in another state."}, "notes": ["A learned potential took the relaxation's first steps, and DFT finished it. No distortion of lower symmetry was looked for, except any that an order of spins or orbitals brings, so the crystal may be unstable against one.", "The hull is built from a list of measured and predicted phases of these elements, in the same method. Most of those were relaxed by a learned potential and then loosely by DFT, which in a few left the potential's cell as it was.", "A label such as B1 counts that element's sites, in the structure's order.", "The formation energy is relative to double hcp Nd, α-rhombohedral B and O₂ molecules.", "A real form can lie above another if it is made at high pressure or temperature. DFT can also misrank two forms, as r²SCAN puts rutile above anatase, and hcp Co above bcc.", "Nd is calculated as trivalent, with its 4f electrons held in the core, so their moment and levels are left out. Its PAW file is pslibrary's, regenerated with an added f projector that was set by agreement with VASP.", "Holding 4f in the core leaves false steps in formation energy from one lanthanide to the next. In our tests against measurement, and relative to La₂O₃, the sesquioxides in plain r²SCAN are bound too weakly by 0.4 eV for each Pr, 0.25 for Nd and 0.1 for Sm, and too strongly by up to 0.1 for Tb to Er and 0.2 for Tm. Gd's and Lu's, with 4f in the valence, are 0.15 and 0.2 too weak on that scale. The steps are smaller in alloys. The energy above the hull mostly cancels these steps. A frozen 4f shell overstates the lanthanides' contraction. In our r²SCAN tests against measured cells, insulators' volumes were typically 2% too large with Pr or Nd and 1 to 2% too small with Dy to Tm, against 0.5% too large with Y, La or Lu.", "The gap in r²SCAN is usually too narrow, but the 4f levels that are left out, above all Pr's and Tb's, can really lie inside a wide gap, and make the real one narrower still."], "values": {"formation_energy_eV_per_atom": -2.959, "energy_above_hull_meV_per_atom": 11, "band_gap_eV": 6.23, "gap_is_direct": false, "least_direct_gap_eV": 6.29, "density_g_per_cm3": 4.46, "volume_Å3_per_atom": 10.16, "magnetic_order_without_4f_moments": "none", "dimensions_of_bonding": 3, "is_polar": false, "nearest_neighbours_Å": {"B–O": 1.33, "Nd–O": 2.38}, "neighbours": {"Nd": "10 O at 2.38 to 2.78 Å", "B1": "4 O (2 at 1.45 and 2 at 1.49 Å)", "B2": "3 O (1 at 1.33, 1 at 1.38 and 1 at 1.41 Å)", "O1": "2 B at 1.38 and 1.45 Å (133° apart) and 1 Nd at 2.55 Å", "O2": "2 B at 1.41 and 1.49 Å (123° apart) and 2 Nd at 2.57 and 2.78 Å", "O3": "1 B at 1.33 Å and 2 Nd at 2.38 and 2.53 Å"}, "shortest_distances_of_other_pairs_Å": {"Nd–B": 3.1}, "lowest_mixture_of_other_formulas": [{"formula": "Nd2B8O15", "space_group": "P2/c", "share_of_atoms": 0.625, "formation_energy_eV_per_atom": -2.875, "structure_is_from": "the Materials Project"}, {"formula": "Nd2B4O9", "space_group": "P-1", "share_of_atoms": 0.375, "formation_energy_eV_per_atom": -3.077, "structure_is_by_analogy": true}], "energy_above_that_mixture_meV_per_atom": -8}, "measured": ["Measured at an unlisted temperature: a = 9.832 Å, b = 8.093 Å, c = 6.377 Å and β = 126.64° (Zeitschrift für Naturforschung B 58, 375, 2003; COD 7209453). The relaxed volume is 0.2% smaller. In the measured cell, the relaxed fractional coordinates put every atom within 0.02 Å of its measured place.", "Measurements find no magnetic order, down to 0.4 K (quoted by Kelly et al., Physical Review Materials, 2022). The calculation holds the 4f electrons of Nd in the core, and so leaves out their moments.", "Measured: volume 10.36 Å³/atom (diffraction)."], "structure": {"cell": {"a": 9.8, "b": 8.102, "c": 6.37, "beta": 126.56}, "sites": [["Nd", "4e", 0, 0.1984, 0.25], ["B", "4e", 0, 0.7791, 0.25], ["B", "8f", 0.2254, 0.433, 0.0839], ["O", "8f", 0.1022, 0.3123, 0.9926], ["O", "8f", 0.1056, 0.1118, 0.712], ["O", "8f", 0.2006, 0.4121, 0.5009]], "relaxed_in": "r²SCAN", "before_relaxation": {"source": "a measured one from the Crystallography Open Database", "space_group": "C2/c", "cell": {"a": 9.832, "b": 8.093, "c": 6.377, "beta": 126.64}, "sites": [["Nd", "4e", 0, 0.2002, 0.25], ["B", "4e", 0, 0.7784, 0.25], ["B", "8f", 0.2256, 0.4332, 0.0833], ["O", "8f", 0.1016, 0.3134, 0.9935], ["O", "8f", 0.1054, 0.1119, 0.7111], ["O", "8f", 0.2019, 0.4121, 0.5002]]}}, "notes_on_the_results": {"notes": ["Through its 10 O, Nd shares edges with 4 Nd and 5 B, and corners with 6 B. Through its 4 O, B1 shares edges with 3 Nd, and corners with 4 B (B–O–B 123 to 133°). Through its 3 O, B2 shares an edge with 1 Nd, and corners with 3 Nd and 2 B (B–O–B 123 to 133°).", "The crystal lies 11 meV per atom above another structure of this formula, one from the Materials Project in space group Pnma. That structure has a formation energy of −2.970 eV per atom and 9.5 Å³ per atom, and is listed with 160 atoms in its primitive cell. On its own mesh of k-points, that structure's gap is 5.8 eV in r²SCAN.", "The relaxed crystal is itself among the listed phases, one from the Materials Project, and the Materials Project or the COD lists a sample in its space group.", "No moments survive from a start with parallel spins.", "The band gap is indirect, from a point near k = (0, 0.76, 0) to a point near k = (0, 0.4, 0). At their nearest, the two edges' k-points lie 0.28 Å⁻¹ apart. The least direct gap lies at a point near k = (0, 0.5, 0). Here k is in the reciprocal axes of the conventional cell."]}, "run_times": {"relaxation_and_ground_state": ["The learned potential PET-OMat, first guess at the structure, which DFT may not use (20 atoms): 17 s on 4 vCPUs (Intel Xeon).", "Our DFT code, r²SCAN single point (20 atoms, 48 k-points, spin-polarised): 14 s on 4 vCPUs (AMD EPYC).", "Our DFT code, r²SCAN single point (20 atoms, 6×6×6 k-mesh): 10 s on 16 vCPUs (AMD EPYC).", "Our DFT code, r²SCAN relaxation (20 atoms, 48 k-points, 6 steps): 11 s on 16 vCPUs (AMD EPYC).", "Our DFT code, r²SCAN single point with band energies, 2 runs (20 atoms, 48 k-points): 7 s (bands at 95 k-points) and 7 s (bands at 41 k-points) on 16 vCPUs (AMD EPYC).", "Our DFT code, r²SCAN single point with band energies (20 atoms, 48 k-points, bands at 9 k-points): 11 s on 4 vCPUs (AMD EPYC).", "Together these used 12 vCPU-minutes."]}}